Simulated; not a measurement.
{"formula": "Mg3Ag6Ga2", "space_group": "C2/m", "property": "optical response and colour of a metal", "method": {"name": "r²SCAN", "program": "dft", "known_error": "In our tests on 21 metals, its reflectance near 633 nm missed the measured one by 4 percentage points in the median, but by 19 to 28 in copper, TiN and AuAl₂, and in an earlier test by 38 in VN."}, "notes": ["The spectrum is that of independent particles, without local fields or spin–orbit coupling. The free electrons' damping isn't calculated, but taken as 0.1 eV. The transitions between bands are smeared by 0.1 eV, and their lifetimes, which would smooth peaks and dips, are left out.", "A reflectance is a flat surface's at normal incidence, and the colour is that of its mirror reflection in daylight. They and ε are means over polarisations. The film is free-standing and has that mean ε, and the sunlight is AM1.5G. The sphere is far smaller than the wavelength, and a value for a range is a mean over photon energy.", "r²SCAN puts the filled d bands of Ag too high, so any transitions from them begin too low, in a true metal by some tenths of an eV.", "The lowest plasmon is taken as the first energy at which ε₁ rises through zero with an ε₂ under 2, or under 5 if that zero is sharp. The strongest peak of energy loss can lie far higher. Over 8 eV ε₁ often grazes zero, so the plasmon can be many eV wide, and another zero could have counted. Its energy hasn't been tested against measurement."], "values": {"unscreened_plasma_energy_of_free_electrons_eV": 5.68, "least_unscreened_plasma_energy_over_polarisations_eV": 5.51, "polarisation_of_plasmon_and_onset": "none, as they are those of the mean ε", "lowest_plasmon_eV": 9.36, "interband_onset_eV": null, "reflectance_percent": {"450 nm": 74, "550 nm": 72, "633 nm": 72, "650 nm": 73}, "permittivity_at_633_nm": {"ε1": -17, "ε2": 22}, "interband_ε2": {"0.5 eV": 81, "0.75 eV": 65, "1 eV": 50, "1.25 eV": 39, "1.5 eV": 31, "2 eV": 21, "3 eV": 7.9, "5 eV": 2.7}, "plasmonic_quality_−ε1/ε2_at_633_nm": 0.77, "colour_CIELAB": {"L*": 88, "a*": 0, "b*": -1, "C*": 1}, "sunlight_absorbed_by_an_opaque_piece_percent": 25, "daylight_through_a_10_nm_film_percent": 19, "width_of_hyperbolic_range_eV": 0.0, "absorption_of_a_small_sphere_in_water_um2_per_um3": {"400 to 700 nm": 12, "700 to 1350 nm": 3.2}, "mean_interband_ε2_from_800_to_2500_nm": 51}, "structure": {"cell": {"a": 5.616, "b": 8.51, "c": 8.665, "beta": 106.21}, "sites": [["Mg", "2a", 0, 0, 0], ["Mg", "4i", 0.2698, 0, 0.3561], ["Ag", "4h", 0, 0.2086, 0.5], ["Ag", "8j", 0.0791, 0.2753, 0.8436], ["Ga", "4i", 0.2588, 0, 0.7305]], "relaxed_in": "r²SCAN", "starting_structure": "a calculated one from the Alexandria database"}, "ground_state": {"method": "r²SCAN", "program": "dft", "energy_above_hull_meV_per_atom": 70, "magnetic_order": "none"}, "notes_on_the_results": {"notes": ["The free electrons' plasma energy is 5.68 eV (6.0 at 50° from c, 5.6 along b and 5.5 at 33° from a). With the transitions between bands, the lowest plasmon lies at 9.36 eV, where the mean ε₁ rises through zero and ε₂, with the free electrons' part, is 1.4.", "The mean ε₂ of the transitions between bands is already over 1 at 0.3 eV, the lowest energy that is looked at, so no onset is given. A clear window, in which it stays under 1 just above the plasmon, is looked for only where the plasmon lies under 5 eV.", "At 633 nm, depending on the polarisation, the reflectance runs from 70 to 77%, a contrast of 7 points.", "The absorption of a small sphere of it in water has no strong, clear peak between 0.5 and 5 eV, but rises to 178 μm² per μm³ by 5 eV. The sphere's plasmon needs ε₁ near −3.5 and a small ε₂."]}, "run_times": {"this_property": ["r²SCAN single point with independent-particle optics (11 atoms, 324 k-points, 146 bands, k·p interpolation between the k-points): 62 s on 16 vCPUs (Intel Xeon)."]}}